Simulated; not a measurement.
{"material": "amorphous SiO₂/largely crystalline HfO₂ with an oxide layer of 75% Ti and 25% Te", "family": "dipole layers between amorphous silica and largely crystalline hafnia", "design": {"dopant": "Ti", "codopant": "Te", "share": 25}, "added_cations_1e14_per_cm2": {"Te": 1.81, "Ti": 5.44}, "method": "Learned potentials made this structure. NEP89 quenched the two films, and PET-MAD relaxed them, and then, with every mass set to 25 u, melted the middle of the stack at 5000 K, held it at 3200 K for 4.5 ps, cooled it to 1400 K in 9 ps and then to 100 K, and relaxed it. r²SCAN at 500 eV (PAW, Γ point, dipole correction) then relaxed it for up to 12 steps, towards 0.12 eV/Å. Atoms tagged 0 stayed where the potentials put them, and those tagged 2 moved as one body. The undoped stacks' and crystalline oxides' values were calculated beforehand in the DFT code, with the same PAW files. A threshold shift is the vacuum step of a blank, which is the same stack with a layer of HfO₂, less this stack's.", "check_against_measurements": "This method missed its check: for six elements, differences between mean shifts were 0.32 V off, where 0.25 was allowed and predicting no change gives 0.44. That supports a large change's direction, and not its size. The other quantities are unchecked. No measured shift was compared for Te. Measured with Ti alone, in other stacks: about +0.25 V for 1 nm of its oxide (Maeng et al., Applied Physics Letters 96, 082905, 2010).", "limits": "There is no silicon channel, gate metal or fixed charge, and the layer was put at the interface by hand. The potentials have no explicit long-range electrostatics. PET-MAD's energies favour large dipoles more than r²SCAN's do, so it probably exaggerates differences between layers. The slab's free faces can set its gap. The melt's height is fixed by an assumed volume for each oxide, which the added thickness mostly repeats.", "note": "This is one small glass. Its step scatters from glass to glass by 0.6 to 1.2 V, depending on the layer, so only the mean of many is a prediction. A state's shares are as the DFT code divides it among the atoms, and another division would give other shares.", "zero_of_the_shifts": "The blank only adds HfO₂ to HfO₂, which should shift nothing, yet its vacuum step lies 0.26 ± 0.05 V from that of the stack with no layer, for an unknown cause. So the zero of these shifts is unsure by about that much, and those from the blank were mostly more negative than the measured ones.", "threshold_shift_of_all_cells_V": {"mean": -0.373, "standard_error": 0.063, "cells": 126, "mean_from_the_stack_with_no_layer": -0.104}, "r2SCAN": {"vacuum_step_hafnia_less_silica_eV": -1.573, "slab_gap_eV": 2.806, "highest_filled_state_shares": {"Si": 0.0, "O": 0.95, "Hf": 0.05, "Ti": 0.0, "Te": 0.0}, "lowest_empty_state_shares": {"Si": 0.0, "O": 0.24, "Hf": 0.03, "Ti": 0.7, "Te": 0.03}, "threshold_shift_V": -0.043, "largest_force_left_eV_per_angstrom": 0.109, "dopants": {"Te": {"effective_coordination_number": 2.97, "oxygen_bond_angstrom": 1.89, "share_of_its_oxygens_on_Si": 0.0, "share_of_its_oxygens_on_Hf": 0.83}, "Ti": {"effective_coordination_number": 4.29, "oxygen_bond_angstrom": 1.868, "share_of_its_oxygens_on_Si": 0.16, "share_of_its_oxygens_on_Hf": 0.8}}, "Si_O_Si_bridges": 45, "oxygens_on_one_Si": 6, "O_O_bonds": 0}, "structure_from_the_learned_potentials": {"cell_angstrom": [10.5, 10.5, 29.0], "elements": "Si O Si O O O O O O Si O O O O Si Si O Si O Si O O O O Si O Si Si O O Si O O Si Si Si O O O Si O Si O O O Si Si Si Si O O O O O O O O O O O Si Si O O Si O O Si O O O O Hf O O O O O O O O O O O Hf Hf Hf O Hf O O O O O Hf Hf O O Hf O Hf O O O Hf O O O O Hf Hf O O Hf O O O O Hf Hf O O Hf Hf O O Hf O O Hf O O O Hf Hf O O O Hf O Hf O Hf O Ti Ti O O Te O O O O Ti Ti O O O Ti O O O Ti O O O O Te", "tags": "111010101100101011100001100001100000100110101101111001101110001000011100111121222112111212221112212122221211222122212111211211122111122112212222111111111111111111111111", "positions_angstrom": [[7.628, 7.892, 12.759], [0.053, 0.942, 10.302], [2.492, 8.207, 11.516], [9.895, 1.526, 6.101], [6.243, 2.584, 12.205], [2.95, 8.216, 5.378], [9.652, 4.651, 18.089], [3.954, 6.67, 8.803], [8.779, 1.962, 11.984], [10.161, 1.131, 11.889], [7.539, 0.433, 5.332], [5.524, 9.154, 5.304], [0.637, 8.156, 14.892], [8.316, 4.594, 7.744], [6.297, 9.737, 10.775], [4.426, 3.384, 8.626], [3.589, 2.094, 12.328], [7.238, 4.414, 8.928], [1.929, 2.692, 10.373], [0.412, 2.685, 6.644], [1.203, 8.597, 7.29], [1.874, 0.763, 8.268], [1.94, 2.366, 6.227], [7.344, 5.728, 9.893], [8.406, 5.748, 11.126], [10.326, 4.081, 6.079], [7.068, 9.426, 5.774], [8.041, 10.284, 8.373], [0.317, 2.795, 8.272], [5.497, 8.597, 9.948], [2.137, 2.79, 12.007], [9.375, 7.399, 7.324], [2.1, 6.208, 6.873], [9.219, 7.242, 5.706], [4.06, 9.236, 6.033], [2.875, 1.327, 7.078], [2.939, 3.127, 15.116], [3.12, 4.274, 8.298], [8.546, 5.795, 5.381], [7.677, 3.048, 11.567], [6.974, 9.268, 12.175], [1.636, 7.568, 6.1], [8.667, 7.235, 11.718], [5.764, 4.244, 8.273], [7.578, 3.169, 9.943], [4.93, 1.995, 11.43], [8.265, 1.59, 6.209], [4.163, 8.258, 9.076], [0.436, 6.648, 10.332], [4.653, 2.925, 10.149], [7.577, 10.209, 9.893], [0.289, 7.352, 5.174], [3.415, 0.221, 6.034], [9.899, 5.445, 10.58], [2.885, 8.733, 10.006], [9.588, 9.929, 8.038], [8.046, 4.524, 12.143], [5.271, 0.461, 11.041], [10.025, 10.272, 12.75], [7.849, 1.303, 7.788], [10.303, 8.498, 8.087], [2.657, 5.803, 8.347], [1.511, 5.918, 9.414], [7.112, 9.356, 7.406], [8.732, 4.411, 6.2], [4.313, 8.902, 7.584], [8.168, 8.371, 5.172], [1.05, 1.779, 9.317], [1.162, 7.266, 11.625], [10.37, 7.97, 9.589], [4.19, 2.051, 7.724], [7.878, 3.098, 5.708], [2.376, 6.921, 19.506], [4.721, 4.899, 14.044], [0.718, 0.736, 20.212], [1.243, 5.185, 15.816], [0.703, 4.262, 23.827], [5.988, 7.202, 15.404], [4.204, 4.262, 23.827], [0.704, 9.511, 23.827], [9.456, 1.852, 21.818], [4.139, 3.13, 20.061], [0.686, 2.614, 16.676], [7.704, 9.51, 23.826], [7.918, 10.135, 18.465], [2.417, 1.74, 19.657], [5.754, 7.252, 19.797], [4.205, 9.51, 23.827], [2.35, 1.511, 16.281], [5.955, 9.828, 22.007], [5.953, 1.855, 21.818], [9.455, 9.827, 22.006], [9.062, 8.812, 19.362], [7.699, 9.256, 16.609], [1.498, 7.105, 16.282], [2.453, 8.36, 23.398], [4.201, 7.07, 23.765], [2.952, 2.869, 17.89], [9.455, 3.111, 23.4], [0.663, 6.138, 20.26], [4.205, 5.695, 22.297], [7.706, 4.261, 23.828], [7.707, 7.069, 23.768], [4.206, 1.821, 23.774], [9.556, 6.979, 19.305], [2.454, 4.58, 22.009], [3.932, 8.354, 19.78], [0.711, 7.435, 18.124], [9.455, 4.575, 22.005], [5.955, 3.11, 23.401], [9.455, 8.36, 23.398], [7.696, 0.793, 20.217], [0.704, 7.069, 23.771], [4.206, 0.448, 22.302], [2.449, 7.106, 21.814], [2.699, 0.364, 18.028], [0.705, 1.82, 23.773], [4.827, 9.09, 16.678], [7.59, 4.851, 18.116], [4.733, 7.058, 13.581], [2.456, 1.858, 21.819], [9.217, 1.07, 18.091], [9.588, 2.058, 19.701], [2.454, 3.112, 23.402], [3.234, 6.738, 15.067], [4.241, 0.983, 15.532], [4.459, 9.919, 18.586], [5.956, 4.578, 22.009], [5.955, 7.103, 21.815], [6.08, 2.167, 19.69], [7.634, 6.077, 19.899], [0.831, 3.121, 19.406], [7.862, 3.279, 19.515], [7.706, 0.445, 22.3], [0.704, 5.697, 22.298], [5.795, 3.714, 18.254], [5.834, 6.421, 17.953], [7.704, 1.819, 23.769], [0.706, 0.448, 22.301], [8.495, 6.726, 17.375], [7.707, 5.694, 22.298], [9.458, 7.103, 21.816], [5.954, 8.36, 23.397], [2.456, 9.832, 22.01], [2.624, 4.704, 14.51], [0.895, 9.621, 13.825], [7.087, 4.667, 16.041], [4.636, 9.076, 13.933], [5.46, 3.868, 15.511], [6.29, 8.978, 19.126], [4.235, 0.653, 20.181], [2.324, 5.224, 18.384], [3.126, 7.538, 17.53], [3.984, 4.243, 18.646], [7.751, 7.641, 15.945], [2.204, 9.404, 12.562], [6.459, 6.788, 12.755], [8.297, 8.018, 14.225], [0.849, 4.031, 17.702], [0.882, 1.956, 12.6], [1.451, 0.265, 15.054], [5.997, 0.83, 18.18], [4.625, 6.928, 16.656], [3.685, 7.23, 11.977], [4.172, 5.816, 20.047], [2.127, 4.246, 12.779], [4.283, 4.95, 16.595], [5.481, 10.146, 15.209]]}, "structure_after_r2SCAN": {"cell_angstrom": [10.5, 10.5, 29.0], "elements": "Si O Si O O O O O O Si O O O O Si Si O Si O Si O O O O Si O Si Si O O Si O O Si Si Si O O O Si O Si O O O Si Si Si Si O O O O O O O O O O O Si Si O O Si O O Si O O O O Hf O O O O O O O O O O O Hf Hf Hf O Hf O O O O O Hf Hf O O Hf O Hf O O O Hf O O O O Hf Hf O O Hf O O O O Hf Hf O O Hf Hf O O Hf O O Hf O O O Hf Hf O O O Hf O Hf O Hf O Ti Ti O O Te O O O O Ti Ti O O O Ti O O O Ti O O O O Te", "tags": "111010101100101011100001100001100000100110101101111001101110001000011100111121222112111212221112212122221211222122212111211211122111122112212222111111111111111111111111", "positions_angstrom": [[7.475, 7.812, 12.759], [-0.006, 0.91, 10.24], [2.45, 8.184, 11.497], [9.895, 1.526, 6.101], [6.207, 2.578, 12.193], [2.95, 8.216, 5.378], [9.231, 4.408, 18.031], [3.954, 6.67, 8.803], [8.738, 1.909, 11.967], [10.092, 1.039, 11.824], [7.539, 0.433, 5.332], [5.524, 9.154, 5.304], [0.442, 7.966, 14.763], [8.316, 4.594, 7.744], [6.271, 9.724, 10.76], [4.426, 3.384, 8.626], [3.556, 2.054, 12.322], [7.236, 4.404, 8.922], [1.892, 2.64, 10.375], [0.412, 2.685, 6.644], [1.203, 8.597, 7.29], [1.874, 0.763, 8.268], [1.94, 2.366, 6.227], [7.326, 5.709, 9.898], [8.384, 5.713, 11.13], [10.326, 4.081, 6.079], [7.068, 9.426, 5.774], [8.041, 10.284, 8.373], [0.317, 2.795, 8.272], [5.479, 8.586, 9.934], [2.071, 2.681, 12.002], [9.375, 7.399, 7.324], [2.1, 6.208, 6.873], [9.219, 7.242, 5.706], [4.06, 9.236, 6.033], [2.875, 1.327, 7.078], [2.602, 2.9, 15.071], [3.12, 4.274, 8.298], [8.546, 5.795, 5.381], [7.652, 3.016, 11.556], [6.873, 9.207, 12.175], [1.636, 7.568, 6.1], [8.58, 7.184, 11.771], [5.764, 4.244, 8.273], [7.558, 3.151, 9.934], [4.899, 1.984, 11.417], [8.265, 1.59, 6.209], [4.147, 8.255, 9.069], [0.413, 6.642, 10.319], [4.62, 2.921, 10.149], [7.566, 10.193, 9.896], [0.289, 7.352, 5.174], [3.415, 0.221, 6.034], [9.874, 5.446, 10.566], [2.865, 8.73, 10.001], [9.588, 9.929, 8.038], [8.051, 4.48, 12.14], [5.253, 0.456, 11.022], [9.894, 10.124, 12.582], [7.849, 1.303, 7.788], [10.303, 8.498, 8.087], [2.657, 5.803, 8.347], [1.517, 5.932, 9.426], [7.112, 9.356, 7.406], [8.732, 4.411, 6.2], [4.313, 8.902, 7.584], [8.168, 8.371, 5.172], [1.023, 1.755, 9.301], [1.091, 7.278, 11.631], [10.35, 7.969, 9.588], [4.19, 2.051, 7.724], [7.878, 3.098, 5.708], [1.959, 6.695, 19.463], [4.477, 4.671, 14.016], [0.287, 0.528, 20.166], [0.933, 5.007, 15.75], [0.26, 4.044, 23.785], [5.729, 6.933, 15.408], [3.762, 4.044, 23.785], [0.262, 9.293, 23.786], [9.014, 1.635, 21.776], [3.694, 2.917, 20.025], [0.298, 2.428, 16.58], [7.262, 9.292, 23.785], [7.505, 9.919, 18.443], [1.987, 1.515, 19.611], [5.334, 7.019, 19.76], [3.763, 9.293, 23.785], [1.956, 1.297, 16.235], [5.513, 9.61, 21.966], [5.51, 1.637, 21.776], [9.013, 9.61, 21.965], [8.683, 8.608, 19.298], [7.26, 9.074, 16.581], [1.183, 6.916, 16.208], [2.011, 8.142, 23.356], [3.759, 6.853, 23.723], [2.543, 2.644, 17.848], [9.013, 2.893, 23.358], [0.242, 5.923, 20.202], [3.762, 5.478, 22.255], [7.264, 4.043, 23.786], [7.264, 6.851, 23.726], [3.764, 1.603, 23.733], [9.15, 6.77, 19.245], [2.012, 4.362, 21.967], [3.512, 8.13, 19.743], [0.315, 7.197, 18.029], [9.013, 4.357, 21.963], [5.512, 2.892, 23.359], [9.013, 8.142, 23.357], [7.257, 0.569, 20.174], [0.262, 6.851, 23.73], [3.764, 0.231, 22.26], [2.006, 6.888, 21.772], [2.275, 0.144, 17.981], [0.263, 1.602, 23.731], [4.469, 8.853, 16.613], [7.175, 4.61, 18.097], [4.571, 6.8, 13.53], [2.014, 1.64, 21.778], [8.776, 0.874, 18.047], [9.16, 1.854, 19.659], [2.012, 2.894, 23.36], [2.977, 6.544, 15.028], [3.81, 0.68, 15.497], [4.034, 9.681, 18.539], [5.514, 4.36, 21.968], [5.513, 6.886, 21.774], [5.639, 1.934, 19.653], [7.218, 5.875, 19.857], [0.408, 2.896, 19.34], [7.429, 3.063, 19.506], [7.264, 0.228, 22.258], [0.262, 5.48, 22.256], [5.376, 3.478, 18.234], [5.396, 6.151, 17.927], [7.262, 1.601, 23.728], [0.264, 0.23, 22.259], [8.081, 6.503, 17.363], [7.264, 5.477, 22.256], [9.016, 6.885, 21.774], [5.512, 8.143, 23.356], [2.013, 9.614, 21.968], [2.358, 4.517, 14.526], [0.708, 9.438, 13.696], [6.739, 4.362, 16.043], [4.481, 8.811, 13.917], [5.121, 3.602, 15.491], [5.868, 8.747, 19.096], [3.81, 0.426, 20.128], [1.918, 5.001, 18.335], [2.769, 7.321, 17.501], [3.57, 4.025, 18.599], [7.438, 7.463, 15.925], [2.16, 9.369, 12.56], [6.319, 6.694, 12.727], [8.072, 7.916, 14.258], [0.437, 3.82, 17.639], [0.842, 1.789, 12.573], [1.05, 0.083, 14.996], [5.56, 0.608, 18.131], [4.266, 6.74, 16.593], [3.589, 7.13, 11.918], [3.741, 5.595, 20.016], [1.966, 4.14, 12.762], [3.905, 4.699, 16.511], [5.164, 9.966, 15.199]]}, "run_times": ["melt and quench of 2 cells with the learned potential PET-MAD, 64 runs (168 atoms): 2,744 to 5,994 s each on 4 vCPUs (AMD EPYC, Intel Xeon).", "r²SCAN relaxation, 128 runs (168 atoms): 97 to 1,153 s each on 16 vCPUs (AMD EPYC, Intel Xeon).", "HSE06 single point, 4 runs (168 atoms): 422 to 689 s each on 16 vCPUs (AMD EPYC, Intel Xeon)."]}